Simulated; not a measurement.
{"material": "amorphous SiO₂/largely crystalline HfO₂ with an oxide layer of 75% La and 25% Sm", "family": "dipole layers between amorphous silica and largely crystalline hafnia", "design": {"dopant": "La", "codopant": "Sm", "share": 25}, "added_cations_1e14_per_cm2": {"La": 5.44, "Sm": 1.81}, "method": "Learned potentials made this structure. NEP89 quenched the two films, and PET-MAD relaxed them, and then, with every mass set to 25 u, melted the middle of the stack at 5000 K, held it at 3200 K for 4.5 ps, cooled it to 1400 K in 9 ps and then to 100 K, and relaxed it. r²SCAN in our DFT code at 500 eV (PAW, Γ point, dipole correction) then relaxed it for up to 12 steps, towards 0.12 eV/Å. Atoms tagged 0 stayed where the potentials put them, and those tagged 2 moved as one body. The undoped stacks' and crystalline oxides' values were calculated beforehand in our DFT code, with the same PAW files. A threshold shift is the vacuum step of a blank, which is the same stack with a layer of HfO₂, less this stack's. The learned potential is poor for open 4f shells, so it melted Y in place of Sm, and only the DFT relaxation tells the two apart. There Sm is trivalent, with its 4f electrons held in the core, so their levels are left out of the gap.", "check_against_measurements": "This method missed its check: for six elements, differences between mean shifts were 0.32 V off, where 0.25 was allowed and predicting no change gives 0.44. That supports a large change's direction, and not its size. The other quantities are unchecked. No measured shift was compared for Sm.", "limits": "There is no silicon channel, gate metal or fixed charge, and the layer was put at the interface by hand. The potentials have no explicit long-range electrostatics. PET-MAD's energies favour large dipoles more than r²SCAN's do, so it probably exaggerates differences between layers. The slab's free faces can set its gap. The melt's height is fixed by an assumed volume for each oxide, which the added thickness mostly repeats.", "note": "This is one small glass. Its step scatters from glass to glass by 0.6 to 1.2 V, depending on the layer, so only the mean of many is a prediction. A state's shares are as our DFT code divides it among the atoms, and another division would give other shares.", "caution": "Some of these results are doubtful; see the notes after them.", "zero_of_the_shifts": "The blank only adds HfO₂ to HfO₂, which should shift nothing, yet its vacuum step lies 0.26 ± 0.05 V from that of the stack with no layer, for an unknown cause. So the zero of these shifts is unsure by about that much, and those from the blank were mostly more negative than the measured ones.", "threshold_shift_of_all_cells_V": {"mean": -0.629, "standard_error": 0.072, "cells": 127, "mean_from_the_stack_with_no_layer": -0.373}, "r2SCAN": {"vacuum_step_hafnia_less_silica_eV": -1.389, "slab_gap_eV": 4.194, "highest_filled_state_shares": {"Si": 0.03, "O": 0.94, "Hf": 0.0, "La": 0.02, "Sm": 0.0}, "lowest_empty_state_shares": {"Si": 0.01, "O": 0.42, "Hf": 0.43, "La": 0.14, "Sm": 0.0}, "threshold_shift_V": -0.476, "largest_force_left_eV_per_angstrom": 0.082, "dopants": {"La": {"effective_coordination_number": 5.29, "oxygen_bond_angstrom": 2.403, "share_of_its_oxygens_on_Si": 0.63, "share_of_its_oxygens_on_Hf": 0.41}, "Sm": {"effective_coordination_number": 5.24, "oxygen_bond_angstrom": 2.32, "share_of_its_oxygens_on_Si": 0.67, "share_of_its_oxygens_on_Hf": 0.33}}, "Si_O_Si_bridges": 38, "oxygens_on_one_Si": 20, "O_O_bonds": 0}, "structure_from_the_learned_potentials": {"cell_angstrom": [10.5, 10.5, 30.0], "elements": "Si O O O O Si O Si O O O O O O O O Si O O O O Si Si O Si Si Si Si O O O O O O O O O Si O O O Si Si O O O Si O Si Si Si Si O O Si O O O O O O O Si Si O O Si Si O Si O O O O O O O Hf O O O O O O Hf Hf Hf Hf Hf Hf Hf O O Hf Hf Hf Hf Hf Hf Hf Hf Hf Hf O O O O O Hf O O O Hf O O Hf O O O O O O O O O O O O O Hf O O Hf O O O O O Hf O O O O O O O La O O La O O Sm O Sm O O La O O La La La O", "tags": "00000110011001011111111110001000100000011011111001110100100101001111111022111212111212111222212111111221221221112122111222122212221122221112211211111111111111111111", "positions_angstrom": [[9.438, 1.567, 7.597], [3.667, 6.087, 7.756], [10.252, 8.343, 5.976], [7.912, 2.169, 7.75], [0.241, 3.894, 8.878], [0.028, 1.058, 13.176], [6.05, 6.987, 12.138], [0.986, 3.529, 7.504], [6.335, 0.138, 7.511], [3.585, 8.09, 15.589], [3.853, 1.369, 12.178], [3.45, 8.221, 9.279], [4.907, 9.695, 5.619], [1.731, 2.066, 10.639], [9.073, 8.654, 8.475], [5.48, 9.554, 11.696], [1.245, 4.978, 12.454], [6.943, 2.583, 11.948], [0.251, 4.994, 11.179], [6.715, 4.742, 10.393], [1.537, 1.612, 13.287], [6.733, 8.451, 11.73], [4.328, 10.26, 12.681], [2.041, 6.413, 12.517], [9.831, 4.742, 9.876], [6.342, 1.71, 7.866], [2.511, 9.424, 8.689], [1.383, 8.343, 6.18], [9.419, 2.061, 13.763], [2.467, 2.821, 7.627], [5.47, 8.047, 7.56], [5.261, 2.635, 7.05], [3.047, 9.299, 12.81], [9.355, 0.16, 6.816], [1.267, 4.969, 6.83], [10.402, 2.577, 6.741], [9.43, 6.233, 9.216], [3.481, 10.419, 6.031], [10.253, 1.352, 8.991], [1.672, 10.161, 9.853], [5.116, 6.485, 9.828], [2.72, 5.62, 6.51], [5.686, 5.713, 11.103], [8.744, 3.545, 10.182], [6.262, 2.217, 9.456], [7.712, 8.885, 12.907], [8.674, 2.656, 15.145], [7.583, 8.795, 6.231], [6.082, 9.27, 6.696], [7.173, 3.177, 10.48], [2.433, 2.224, 12.079], [9.101, 7.751, 9.824], [2.229, 6.995, 5.746], [10.341, 0.594, 11.594], [9.071, 9.065, 6.887], [2.196, 9.582, 5.461], [0.184, 0.158, 18.317], [1.453, 8.596, 7.786], [3.56, 4.339, 5.843], [7.557, 8.066, 10.385], [3.37, 10.364, 7.671], [0.395, 4.735, 13.764], [4.518, 7.212, 8.568], [3.714, 2.834, 6.53], [5.093, 0.159, 14.094], [2.469, 3.816, 12.357], [7.835, 8.506, 17.134], [2.78, 6.976, 16.42], [9.263, 1.729, 16.374], [0.68, 0.908, 10.213], [4.833, 4.86, 12.154], [3.457, 1.497, 5.6], [0.302, 9.775, 22.513], [3.806, 2.001, 22.721], [1.629, 5.474, 19.71], [2.216, 0.532, 16.655], [3.947, 0.938, 18.742], [7.305, 0.529, 24.101], [5.535, 3.441, 20.749], [7.301, 9.775, 22.514], [5.625, 0.78, 20.531], [2.144, 3.227, 20.918], [2.808, 3.405, 18.28], [5.553, 6.936, 24.532], [7.475, 4.345, 20.377], [3.804, 0.527, 24.1], [9.012, 1.552, 18.366], [7.213, 10.043, 20.386], [4.12, 4.201, 16.892], [2.053, 8.366, 22.997], [9.054, 3.119, 23.017], [9.052, 4.493, 24.486], [2.054, 1.679, 24.537], [0.343, 4.044, 20.342], [5.553, 8.366, 22.997], [0.236, 9.824, 20.319], [1.924, 1.513, 18.425], [5.715, 2.153, 18.834], [8.933, 7.147, 19.405], [3.646, 4.436, 20.196], [3.873, 10.065, 20.364], [7.302, 5.785, 24.111], [3.802, 5.786, 24.111], [5.567, 8.722, 20.768], [9.052, 6.934, 24.532], [5.552, 9.74, 24.464], [7.168, 6.274, 20.083], [2.051, 4.493, 24.486], [5.554, 3.118, 23.018], [7.172, 2.063, 14.895], [7.554, 8.714, 18.767], [3.721, 8.81, 18.737], [0.303, 5.785, 24.11], [0.25, 8.059, 19.278], [3.801, 4.526, 22.532], [0.304, 0.529, 24.1], [9.029, 0.529, 20.233], [10.155, 8.109, 10.967], [4.863, 4.676, 15.079], [0.302, 4.527, 22.53], [5.553, 4.494, 24.485], [7.304, 4.527, 22.531], [2.137, 8.583, 20.872], [0.303, 2.004, 22.721], [9.056, 9.738, 24.465], [2.052, 6.935, 24.53], [1.936, 0.506, 20.211], [3.803, 7.249, 22.715], [0.302, 7.248, 22.714], [9.053, 8.364, 22.997], [9.405, 5.261, 19.567], [9.049, 3.249, 21.001], [2.055, 3.118, 23.017], [9.054, 1.678, 24.539], [7.303, 7.248, 22.714], [7.305, 2.003, 22.723], [3.914, 6.367, 20.22], [8.734, 4.198, 15.43], [2.231, 7.326, 19.274], [5.556, 1.678, 24.539], [2.054, 9.74, 24.465], [8.931, 8.551, 20.921], [5.006, 2.37, 16.876], [3.798, 9.774, 22.512], [0.19, 2.716, 18.819], [8.503, 7.02, 17.336], [5.479, 2.907, 13.574], [7.059, 0.674, 18.394], [10.409, 10.2, 14.035], [5.515, 7.161, 18.794], [7.608, 3.084, 18.797], [2.428, 5.618, 15.607], [0.924, 8.409, 12.672], [8.911, 9.462, 16.446], [0.577, 9.52, 16.154], [3.641, 6.294, 17.631], [5.211, 4.455, 18.56], [4.048, 6.459, 13.707], [6.435, 8.738, 16.38], [1.532, 7.63, 17.229], [7.704, 10.298, 14.539], [10.398, 5.743, 15.653], [4.39, 10.298, 16.5], [0.446, 7.773, 14.724]]}, "structure_after_r2SCAN": {"cell_angstrom": [10.5, 10.5, 30.0], "elements": "Si O O O O Si O Si O O O O O O O O Si O O O O Si Si O Si Si Si Si O O O O O O O O O Si O O O Si Si O O O Si O Si Si Si Si O O Si O O O O O O O Si Si O O Si Si O Si O O O O O O O Hf O O O O O O Hf Hf Hf Hf Hf Hf Hf O O Hf Hf Hf Hf Hf Hf Hf Hf Hf Hf O O O O O Hf O O O Hf O O Hf O O O O O O O O O O O O O Hf O O Hf O O O O O Hf O O O O O O O La O O La O O Sm O Sm O O La O O La La La O", "tags": "00000110011001011111111110001000100000011011111001110100100101001111111022111212111212111222212111111221221221112122111222122212221122221112211211111111111111111111", "positions_angstrom": [[9.438, 1.567, 7.597], [3.667, 6.087, 7.756], [10.252, 8.343, 5.976], [7.912, 2.169, 7.75], [0.241, 3.894, 8.878], [0.02, 1.084, 13.155], [6.039, 7.001, 12.114], [0.986, 3.529, 7.504], [6.335, 0.138, 7.511], [3.493, 8.095, 15.579], [3.872, 1.354, 12.156], [3.45, 8.221, 9.279], [4.907, 9.695, 5.619], [1.752, 2.055, 10.608], [9.073, 8.654, 8.475], [5.54, 9.594, 11.659], [1.277, 4.945, 12.43], [6.943, 2.561, 11.939], [0.278, 4.998, 11.162], [6.713, 4.736, 10.406], [1.543, 1.611, 13.252], [6.746, 8.446, 11.697], [4.383, 10.27, 12.653], [2.063, 6.379, 12.516], [9.834, 4.744, 9.875], [6.342, 1.71, 7.866], [2.511, 9.424, 8.689], [1.383, 8.343, 6.18], [9.399, 2.082, 13.723], [2.467, 2.821, 7.627], [5.47, 8.047, 7.56], [5.261, 2.635, 7.05], [3.135, 9.28, 12.793], [9.355, 0.16, 6.816], [1.267, 4.969, 6.83], [10.402, 2.577, 6.741], [9.43, 6.233, 9.216], [3.481, 10.419, 6.031], [10.253, 1.352, 8.991], [1.669, 10.148, 9.86], [5.111, 6.469, 9.819], [2.72, 5.62, 6.51], [5.684, 5.714, 11.098], [8.746, 3.551, 10.194], [6.262, 2.216, 9.453], [7.752, 8.826, 12.871], [8.657, 2.676, 15.112], [7.583, 8.795, 6.231], [6.082, 9.27, 6.696], [7.175, 3.173, 10.479], [2.454, 2.211, 12.046], [9.07, 7.737, 9.798], [2.229, 6.995, 5.746], [10.338, 0.615, 11.577], [9.071, 9.065, 6.887], [2.196, 9.582, 5.461], [0.187, 0.149, 18.294], [1.453, 8.596, 7.786], [3.56, 4.339, 5.843], [7.522, 8.044, 10.334], [3.37, 10.364, 7.671], [0.424, 4.638, 13.725], [4.518, 7.212, 8.568], [3.714, 2.834, 6.53], [5.139, 0.166, 14.067], [2.507, 3.797, 12.32], [7.816, 8.518, 17.079], [2.738, 6.924, 16.381], [9.302, 1.8, 16.344], [0.685, 0.908, 10.201], [4.846, 4.87, 12.168], [3.457, 1.497, 5.6], [0.328, 9.729, 22.451], [3.833, 1.955, 22.66], [1.672, 5.45, 19.72], [2.24, 0.567, 16.643], [3.949, 0.941, 18.731], [7.331, 0.483, 24.04], [5.571, 3.407, 20.696], [7.327, 9.729, 22.453], [5.64, 0.75, 20.496], [2.169, 3.173, 20.852], [2.781, 3.407, 18.216], [5.579, 6.89, 24.471], [7.512, 4.326, 20.319], [3.831, 0.481, 24.039], [9.01, 1.527, 18.323], [7.22, 10.016, 20.339], [4.11, 4.179, 16.85], [2.079, 8.32, 22.936], [9.08, 3.073, 22.956], [9.078, 4.447, 24.425], [2.081, 1.633, 24.475], [0.369, 4.012, 20.3], [5.58, 8.32, 22.936], [0.24, 9.797, 20.268], [1.932, 1.51, 18.414], [5.724, 2.136, 18.796], [8.96, 7.131, 19.32], [3.667, 4.428, 20.153], [3.883, 10.033, 20.312], [7.329, 5.74, 24.05], [3.829, 5.74, 24.05], [5.584, 8.687, 20.704], [9.079, 6.889, 24.471], [5.578, 9.694, 24.403], [7.198, 6.244, 19.982], [2.077, 4.447, 24.424], [5.581, 3.072, 22.956], [7.168, 2.046, 14.89], [7.563, 8.697, 18.714], [3.721, 8.8, 18.666], [0.329, 5.739, 24.049], [0.273, 8.044, 19.234], [3.828, 4.48, 22.47], [0.33, 0.483, 24.039], [9.028, 0.498, 20.196], [10.108, 8.123, 10.929], [4.896, 4.692, 15.063], [0.328, 4.481, 22.469], [5.579, 4.448, 24.424], [7.33, 4.482, 22.47], [2.166, 8.541, 20.823], [0.33, 1.958, 22.66], [9.082, 9.692, 24.404], [2.078, 6.889, 24.469], [1.943, 0.461, 20.184], [3.83, 7.203, 22.654], [0.329, 7.203, 22.652], [9.08, 8.319, 22.936], [9.449, 5.258, 19.546], [9.074, 3.218, 20.944], [2.082, 3.072, 22.956], [9.081, 1.632, 24.478], [7.329, 7.203, 22.653], [7.332, 1.958, 22.661], [3.943, 6.351, 20.17], [8.645, 4.229, 15.344], [2.245, 7.288, 19.227], [5.582, 1.632, 24.478], [2.081, 9.694, 24.404], [8.945, 8.503, 20.861], [4.981, 2.342, 16.834], [3.825, 9.728, 22.451], [0.188, 2.688, 18.794], [8.557, 7.058, 17.249], [5.482, 2.927, 13.566], [7.052, 0.66, 18.345], [10.388, 10.23, 14.013], [5.527, 7.144, 18.728], [7.62, 3.07, 18.746], [2.43, 5.578, 15.544], [0.939, 8.441, 12.608], [8.835, 9.56, 16.43], [0.582, 9.507, 16.146], [3.625, 6.264, 17.584], [5.196, 4.428, 18.517], [4.057, 6.477, 13.701], [6.389, 8.66, 16.358], [1.472, 7.511, 17.198], [7.712, 10.31, 14.449], [10.36, 5.726, 15.559], [4.396, 10.299, 16.479], [0.367, 7.74, 14.664]]}, "notes_on_the_results": {"known_limit": "Where our DFT code holds a lanthanide's 4f shell in the core, it uses pslibrary's PAW files with an added f projector. That projector was set by agreement with VASP, so a repeat in VASP isn't wholly independent. "}, "run_times": ["melt and quench of 2 cells with the learned potential PET-MAD, 64 runs (164 atoms): 2,258 to 6,462 s each on 4 vCPUs (AMD EPYC, Intel Xeon).", "r²SCAN relaxation in our DFT code, 128 runs (164 atoms): 135 to 974 s each on 16 vCPUs (AMD EPYC, Intel Xeon).", "HSE06 single point in our DFT code, 4 runs (164 atoms): 419 to 680 s each on 16 vCPUs (AMD EPYC, Intel Xeon)."]}